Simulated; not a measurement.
{"formula": "RbAlF4", "space_group": "P4/mbm", "property": "Seebeck coefficient against doping and temperature", "of": {"carriers": "holes"}, "method": {"name": "Boltzmann equation at a constant relaxation time, on HSE06's bands with spin–orbit coupling, as our own script fitted them to its levels and r²SCAN's", "program": "The DFT code and BoltzTraP2 26.3.1", "known_error": "In our only tests with gaps over 1 eV in r²SCAN, on three oxides and TiCoSb, whose gaps reach 2.2 eV, it fell short of all 14 measured coefficients, typically by a third."}, "notes": ["BoltzTraP2 interpolated the bands from 114 k-points that symmetry leaves distinct, and misses further points near the edges by about 1 meV.", "Each mass is that of one parabolic band with as many holes and the same conductivity or Seebeck coefficient.", "The values without an axis are for grains of all orientations side by side.", "While one sign of carrier conducts, the coefficient depends on how the relaxation time changes with energy, and not on its length. The second set of values has scattering in proportion to the density of states, which in doped crystals missed measurements by more, nearly always falling short, and sometimes had the wrong sign.", "Doping only moves the Fermi level in the static crystal's bands, which is crude at 10²¹ per cm³. Phonon drag and polarons are left out, and whether the crystal can be so doped or so heated isn't calculated.", "The remaining notes are on the crystal's structure and ground state.", "The gap of a halide in r²SCAN is typically 25 to 35% too narrow, by our tests."], "caution": "Some of these results are doubtful; see the notes after them.", "values": {"net_doping_per_cm3": [1e+18, 1e+19, 1e+20, 1e+21], "seebeck_coefficient_microvolt_per_K": {"300 K": [782, 584, 387, 201], "600 K": [861, 662, 464, 268], "900 K": [892, 694, 496, 297]}, "seebeck_coefficient_with_scattering_by_density_of_states_microvolt_per_K": {"300 K": [687, 489, 295, 127], "600 K": [816, 618, 421, 233], "900 K": [876, 678, 480, 286]}, "seebeck_coefficient_by_axis_microvolt_per_K": {"a": {"300 K": [787, 588, 392, 208], "600 K": [871, 673, 474, 278], "900 K": [902, 704, 506, 308]}, "c": {"300 K": [771, 573, 376, 186], "600 K": [833, 634, 436, 238], "900 K": [858, 660, 462, 262]}}, "conductivity_over_relaxation_time_1e18_per_ohm_m_s": {"300 K": [0.0057, 0.057, 0.57, 5.3], "600 K": [0.0042, 0.042, 0.42, 4.1], "900 K": [0.0035, 0.035, 0.35, 3.4]}, "conductivity_over_relaxation_time_by_axis_1e18_per_ohm_m_s": {"a": {"300 K": [0.0059, 0.059, 0.58, 5.5], "600 K": [0.0046, 0.046, 0.46, 4.5], "900 K": [0.004, 0.04, 0.4, 3.9]}, "c": {"300 K": [0.0054, 0.054, 0.54, 4.9], "600 K": [0.0034, 0.034, 0.34, 3.2], "900 K": [0.0024, 0.024, 0.24, 2.3]}}, "fermi_level_below_the_valence_band_top_eV": {"300 K": [-0.16, -0.1, -0.04, 0.03], "600 K": [-0.4, -0.28, -0.16, -0.03], "900 K": [-0.65, -0.47, -0.29, -0.11]}, "conductivity_mass_in_electron_masses": {"300 K": [4.9, 4.9, 5.0, 5.3], "600 K": [6.7, 6.7, 6.7, 6.9], "900 K": [8.1, 8.1, 8.1, 8.3]}, "seebeck_mass_in_electron_masses": {"300 K": [9.3, 9.3, 9.4, 9.7], "600 K": [8.6, 8.6, 8.6, 8.4], "900 K": [7.3, 7.3, 7.3, 7.2]}, "highest_power_factor_over_relaxation_time_1e10_W_per_m_K2_s": {"300 K": 22, "600 K": 29, "900 K": 30}, "doping_at_that_power_factor_per_cm3": {"300 K": 1e+21, "600 K": 1e+21, "900 K": 1e+21}, "seebeck_coefficient_at_that_power_factor_microvolt_per_K": {"300 K": 201, "600 K": 268, "900 K": 297}, "gap_of_these_bands_eV": 9.52}, "structure": {"cell": {"a": 5.112, "c": 6.287}, "sites": [["Rb", "2c", 0, 0.5, 0.5], ["Al", "2a", 0, 0, 0], ["F", "4e", 0, 0, 0.2804], ["F", "4g", 0.2054, 0.7054, 0]], "relaxed_in": "r²SCAN", "starting_structure": "a measured one from the Crystallography Open Database"}, "ground_state": {"method": "r²SCAN", "program": "dft", "energy_above_hull_meV_per_atom": 0, "magnetic_order": "none"}, "notes_on_the_results": {"notes": ["The bands are r²SCAN's, corrected by a fit to HSE06's own levels at 49 k-points. Near the edges the fit misses a point that is left out of it by about 1 meV, on average.", "The bands have a gap of 9.52 eV, against a gap of 8.19 eV in r²SCAN with spin–orbit coupling.", "Within 0.3 eV of their top, the valence bands have maxima at Z (one valley, shared by 2 bands) and at M (one valley, shared by 2 bands, 0.03 eV lower). Valleys with a barrier of under 15 meV between them count as one.", "The highest power factor is sought among the dopings of 10¹⁷ to 10²¹ per cm³ that give the coefficient the carriers' own sign, and leave the Fermi level within 0.5 eV of the gap. At 300, 600 and 900 K it is still rising at one of those limits."]}, "run_times": {"this_property": ["r²SCAN+SOC single point with band energies, 4 runs (12 atoms, 64 k-points): from 6 s (bands at 32 k-points) to 24 s (bands at 112 k-points) on 16 vCPUs, summing to 51 s.", "Gaussian-process model of a hybrid's correction to the bands, 3 runs: 1 to 2 s each on 4 vCPUs, summing to 5 s.", "HSE06+SOC single point with band energies, 2 runs (12 atoms, 32 k-points, light settings): 35 s (bands at 22 k-points) and 44 s (bands at 17 k-points) on 16 vCPUs (AMD EPYC).", "BoltzTraP2, band interpolation and Boltzmann transport (12 atoms, 13 bands, 114 irreducible k-points): 5 s on 4 vCPUs (AMD EPYC).", "BoltzTraP2, band interpolation and search for valleys (12 atoms, 13 bands, 114 irreducible k-points): 2 s on 4 vCPUs (Intel Xeon).", "Together these used 35 vCPU-minutes."]}}